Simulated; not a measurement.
{"formula": "Re2O3(PO4)2", "space_group": "Pnma", "property": "relaxed structure and formation energy", "method": {"name": "r²SCAN", "program": "dft", "known_error": "On oxides and halides in our tests, it missed measured formation enthalpies by 0.07 eV per atom and volumes by 1% on average. Its competing phases and elements may have used any of our builds. Put on one zero, their energies agreed within 0.13 meV per atom in nine of ten, but about one magnetic run in fifty ended in another state."}, "notes": ["A learned potential took the relaxation's first steps, and DFT finished it. No distortion of lower symmetry was looked for, except any that an order of spins or orbitals brings, so the crystal may be unstable against one.", "The values with spin–orbit coupling rest on a further run, with no atom moved and the spins started along c. All the others leave it out.", "The hull is built from a list of measured and predicted phases of these elements, in the same method. Most of those were relaxed by a learned potential and then loosely by DFT, which in a few left the potential's cell as it was.", "In our tests the cohesive energies of 22 transition metals missed by 0.4 eV per atom on average, and a compound carries its elements' errors in proportion.", "A label such as Re1 counts that element's sites, in the structure's order.", "The formation energy is relative to hcp Re, black P (measured enthalpies usually start from red P or else from white P, which lies higher) and O₂ molecules.", "Our list of phases has no other structure of this formula, so none was compared.", "r²SCAN can choose the wrong magnetic order, or give one to a crystal that really has none."], "caution": "Some of these results are doubtful; see the notes after them.", "values": {"formation_energy_eV_per_atom": -1.977, "energy_above_hull_meV_per_atom": 0, "cohesive_energy_eV_per_atom": 5.52, "band_gap_eV": 0.79, "gap_is_direct": false, "least_direct_gap_eV": 0.86, "density_g_per_cm3": 5.25, "volume_Å3_per_atom": 12.87, "magnetic_order": "ferrimagnetic", "kind_of_order_is_decided_in_this_method": false, "net_moment_μB_per_formula_unit": 0.0, "formation_energy_with_spin_orbit_eV_per_atom": -1.969, "band_gap_with_spin_orbit_eV": 0.75, "dimensions_of_bonding": 3, "is_polar": false, "nearest_neighbours_Å": {"P–O": 1.52, "Re–O": 1.67}, "neighbours": {"Re1 and Re2": "6 O at 1.67 to 2.08 Å [ReO₆ octahedron, uneven bonds, angles 83 to 97°]", "P1 and P2": "4 O at 1.52 to 1.54 Å", "O1": "2 Re at 1.84 Å (163° apart)", "O2, O4, O5, O7, O8 and O9": "1 P at 1.52 to 1.54 Å and 1 Re at 1.96 to 2.08 Å (P–O–Re 140 to 171°)", "O3 and O6": "1 Re at 1.67 Å"}, "shortest_distances_of_other_pairs_Å": {"Re–Re": 3.63}, "lowest_mixture_of_other_formulas": [{"formula": "Re2O4(PO4)", "space_group": "P2_12_12_1", "share_of_atoms": 0.489, "formation_energy_eV_per_atom": -1.938, "structure_is_by_analogy": true}, {"formula": "P2O5", "space_group": "Pnma", "share_of_atoms": 0.311, "formation_energy_eV_per_atom": -2.118, "structure_is_from": "the Materials Project"}, {"formula": "Re2O7", "space_group": "P2_12_12_1", "share_of_atoms": 0.2, "formation_energy_eV_per_atom": -1.64, "structure_is_from": "the Materials Project"}], "energy_above_that_mixture_meV_per_atom": -42}, "structure": {"cell": {"a": 15.472, "b": 6.327, "c": 7.891}, "sites": [["Re", "4c", 0.0317, 0.25, 0.2428], ["Re", "4c", 0.2142, 0.25, 0.9529], ["P", "4c", 0.2389, 0.25, 0.3796], ["P", "4c", 0.4325, 0.25, 0.8626], ["O", "4c", 0.1117, 0.25, 0.0703], ["O", "4c", 0.1401, 0.25, 0.3926], ["O", "4c", 0.1683, 0.25, 0.7612], ["O", "4c", 0.2677, 0.25, 0.1946], ["O", "4c", 0.334, 0.25, 0.871], ["O", "4c", 0.4452, 0.25, 0.384], ["O", "4c", 0.468, 0.25, 0.0423], ["O", "8d", 0.0359, 0.5597, 0.2618], ["O", "8d", 0.2233, 0.5588, 0.9746]], "relaxed_in": "r²SCAN", "before_relaxation": {"source": "a calculated one from the Materials Project", "space_group": "Pnma", "cell": {"a": 15.433, "b": 6.335, "c": 7.868}, "sites": [["Re", "4c", 0.0304, 0.25, 0.2415], ["Re", "4c", 0.214, 0.25, 0.949], ["P", "4c", 0.2388, 0.25, 0.3771], ["P", "4c", 0.4331, 0.25, 0.8603], ["O", "4c", 0.1103, 0.25, 0.0663], ["O", "4c", 0.14, 0.25, 0.3902], ["O", "4c", 0.1677, 0.25, 0.7547], ["O", "4c", 0.2676, 0.25, 0.192], ["O", "4c", 0.3346, 0.25, 0.8662], ["O", "4c", 0.4423, 0.25, 0.3859], ["O", "4c", 0.4672, 0.25, 0.041], ["O", "8d", 0.0346, 0.5604, 0.2603], ["O", "8d", 0.2233, 0.5594, 0.9718]]}}, "notes_on_the_results": {"notes": ["Through its 6 O, each Re shares corners with 1 Re (Re–O–Re 163°) and 4 P. Through its 4 O, each P shares corners with 4 Re.", "The relaxed crystal is itself among the listed phases, one from the Materials Project, and the Materials Project or the COD lists a sample in its space group.", "The magnetic order is undecided, since the lowest states are too close to rank with confidence.", "The band gap is indirect, from Γ to a point near k = (0, 0.29, 0). At their nearest, the two edges' k-points lie 0.28 Å⁻¹ apart. Both edges of the gap belong to the spin of the positive moments. The least direct gap within one spin lies at Γ. Here k is in the reciprocal axes of the conventional cell.", "Where a spin is spread over several atoms, as here, the gap in r²SCAN was typically about half of HSE06's in our tests."]}, "run_times": {"relaxation_and_ground_state": ["The learned potential PET-MAD, first guess at the structure, which DFT may not use (60 atoms): 20 s on 4 vCPUs (AMD EPYC).", "r²SCAN single point, 6 runs (60 atoms): from 12 s (24 k-points, light settings) to 55 s (64 k-points, spin-polarised) on 16 vCPUs (AMD EPYC), summing to 2.9 min.", "r²SCAN relaxation, 2 runs (60 atoms, 24 k-points): 21 s (5 steps) and 64 s (spin-polarised, 7 steps) on 16 vCPUs (AMD EPYC).", "r²SCAN single point with band energies, 4 runs (60 atoms, spin-polarised): from 35 s (18 k-points, bands at 18 k-points) to 1.8 min (48 k-points, bands at 71 k-points) on 16 vCPUs (AMD EPYC), summing to 4.5 min.", "r²SCAN+SOC single point with band energies (60 atoms, 18 k-points, bands at 18 k-points): 3.9 min on 16 vCPUs (AMD EPYC).", "Together these used 3.4 vCPU-hours."]}}